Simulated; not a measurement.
{"formula": "C14H8Cl4N2OS", "space_group": "P-1", "property": "orbital make-up of the electronic states", "method": {"name": "r²SCAN+rVV10, with Löwdin's projections of the states", "program": "our DFT code", "known_error": "In our tests on 61 crystals, our DFT code and VASP agreed within 0.05 eV on a centre and 1 point on a share nine times in ten, but another choice of orbitals often changes a share by 10 to 60% of itself, and typically moves a centre by 0.1 eV, or by 0.3 for an early metal's d and 0.7 for a metal's p."}, "notes": ["Our DFT code projects the states on free atoms' orbitals, made orthogonal by Löwdin's method, and our own script averages over energy, so counts and shares are approximate.", "A shell's centre is the mean energy of the middle 80% of its filled states, over all its element's atoms, and its marks are the means around their 10% and 90% points. Its count includes its share of the bonds, so a formally empty shell has one too.", "What a shell has below the lowest energy that is counted, as in the 2s bands of N, O and F, is left out, so its count can be short.", "Energies are from the valence-band top, and states are counted down to −12 eV. A shell may have gaps between its marks, so its centre is a mean and needn't be a level. Weight in a distant band can pull a mark far out, and the centre too.", "The shares of the highest filled and the lowest empty state are means over any states that are degenerate with them. Those within 0.3 eV can differ, since a flatter band nearby can outweigh that state.", "The rest of the states lies in shells that aren't named, such as most elements' outer s, or in no orbital, as between the atoms."], "caution": "The crystal's structure or ground state is in some doubt; see the notes after the results.", "structure": {"cell": {"a": 6.864, "b": 9.583, "c": 12.029, "alpha": 94.46, "beta": 107.35, "gamma": 101.16}, "sites": [["C", "2i", 0.2, 0.0601, 0.1525], ["C", "2i", 0.2074, 0.3626, 0.9876], ["C", "2i", 0.2092, 0.2013, 0.1279], ["C", "2i", 0.2151, 0.0308, 0.2645], ["C", "2i", 0.2338, 0.3124, 0.2169], ["C", "2i", 0.2383, 0.141, 0.3549], ["C", "2i", 0.2474, 0.2814, 0.3293], ["C", "2i", 0.251, 0.1063, 0.4725], ["C", "2i", 0.2486, 0.7838, 0.6082], ["C", "2i", 0.2561, 0.7364, 0.715], ["C", "2i", 0.2619, 0.9319, 0.5967], ["C", "2i", 0.2788, 0.0249, 0.6981], ["C", "2i", 0.2807, 0.8353, 0.8148], ["C", "2i", 0.2901, 0.9786, 0.8064], ["H", "2i", 0.0808, 0.4069, 0.0029], ["H", "2i", 0.1807, 0.9751, 0.0826], ["H", "2i", 0.1909, 0.354, 0.8944], ["H", "2i", 0.2092, 0.9219, 0.2838], ["H", "2i", 0.244, 0.4223, 0.2001], ["H", "2i", 0.2668, 0.3674, 0.3985], ["H", "2i", 0.3051, 0.0532, 0.8826], ["H", "2i", 0.3586, 0.4323, 0.0396], ["O", "2i", 0.1925, 0.2198, 0.0156], ["N", "2i", 0.2446, 0.2154, 0.551], ["N", "2i", 0.2548, 0.9732, 0.4914], ["S", "2i", 0.2824, 0.2024, 0.684], ["Cl", "2i", 0.2242, 0.6674, 0.4875], ["Cl", "2i", 0.2319, 0.5579, 0.7268], ["Cl", "2i", 0.3015, 0.7768, 0.9484], ["Cl", "2i", 0.355, 0.6965, 0.2101]], "relaxed_in": "r²SCAN+rVV10", "starting_structure": "a measured one from the Crystallography Open Database"}, "values": {"filled_shells": {"C 2p": {"electrons_per_atom": 2.6, "centre_eV": -5.45, "lower_mark_eV": -9.7, "upper_mark_eV": -1.4}, "H 1s": {"electrons_per_atom": 0.7, "centre_eV": -5.84, "lower_mark_eV": -9.8, "upper_mark_eV": -3.1}, "O 2p": {"electrons_per_atom": 4.1, "centre_eV": -4.79, "lower_mark_eV": -8.2, "upper_mark_eV": -1.3}, "N 2p": {"electrons_per_atom": 3.5, "centre_eV": -4.07, "lower_mark_eV": -9.4, "upper_mark_eV": -1.2}, "S 3p": {"electrons_per_atom": 2.9, "centre_eV": -5.79, "lower_mark_eV": -9.5, "upper_mark_eV": -2.9}, "Cl 3p": {"electrons_per_atom": 5.1, "centre_eV": -3.3, "lower_mark_eV": -6.8, "upper_mark_eV": -1.5}}, "shares_within_0.3_eV_of_the_valence_band_top_percent": {"C 2p": 65, "O 2p": 14, "N 2p": 9, "Cl 3p": 8, "H 1s": 1, "S 3p": 1, "the rest": 1}, "shares_within_0.3_eV_of_the_conduction_band_bottom_percent": {"S 3p": 28, "C 2p": 24, "N 2p": 22, "Cl 3p": 20, "O 2p": 1, "the rest": 5}, "shares_of_the_highest_filled_state_percent": {"C 2p": 65, "O 2p": 17, "N 2p": 8, "Cl 3p": 5, "H 1s": 2, "S 3p": 1, "the rest": 1}, "shares_of_the_lowest_empty_state_percent": {"S 3p": 28, "C 2p": 25, "N 2p": 22, "Cl 3p": 19, "the rest": 5}}, "ground_state": {"method": "r²SCAN+rVV10", "program": "our DFT code", "energy_above_hull_meV_per_atom": 329, "magnetic_order": "none"}, "notes_on_the_results": {"notes": ["The remaining notes are on the crystal's structure and ground state.", "In our tests on crystals of molecules, so narrow a gap in r²SCAN+rVV10 was typically 25 to 40% narrower than HSE06's, which may itself be too narrow."]}, "run_times": {"this_property": ["Our DFT code, r²SCAN+rVV10 single point with density of states (60 atoms, 36 k-points, 270-point k-mesh for the density of states): 6.4 min on 16 vCPUs (Intel Xeon)."]}}